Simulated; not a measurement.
{"property": "binding energies and charge levels of a defect pair", "host": "monoclinic HfO₂", "formula": "HfO2", "space_group": "P2_1/c", "defect": "Mg on a site of Hf next to Ti on a site of Hf", "symbol": "Mg_Hf–Ti_Hf", "method": "The defects' values and the gaps are calculated by DFT, and not measured. The main ones are the hybrid HSE06's, with PBE0's and r²SCAN's beside them where those were obtained. The program is the DFT code, a plane-wave PAW code, at 420 eV, with one mean-value k-point in each supercell. In every functional the cell is held at r²SCAN's lattice, and the host's sites and the distances between them are r²SCAN's. At each charge r²SCAN relaxed many starts in the small cell (sites, bonds made or broken, spins and random moves), and the best of those in the main cell. HSE06 then relaxed the best few at the charges that might be stable, with further starts where a carrier might settle on one atom. PBE0, whose gap is wider, relaxed HSE06's lowest states again. Charged cells have Kumagai and Oba's correction (Phys. Rev. B 89, 195205), by our own code, with the static permittivity. Band edges are the perfect crystal's in the same functional, a hybrid's from a coarse mesh plus r²SCAN's change to a fine one, and they aren't shifted to the measured gap. As a check of the size, r²SCAN's lowest structures were relaxed again in the large cell. There is no spin–orbit coupling, dispersion term or vibrational energy. Each run's spin is collinear and fixed. Open shells with no net spin were tried only on dangling bonds in a covalent crystal, or where some moments had turned over by themselves. Holes on separate anions were mostly tried only with parallel spins, so their net spin is undecided.", "known_error": "Against 60 measured levels of pairs, most of them in Si and none a deep one in an oxide, this method's HSE06 missed by 0.09 eV on average and by at most 0.42, so close levels or spins may be in the wrong order, and 14 of the 60 came out metastable or at or beyond a band's edge. Against 18 measured binding energies HSE06 missed by 0.21 eV on average and by at most 0.74, nearly always binding too strongly. Other functionals' values weren't checked against measurements. Levels in wide-gap oxides and nitrides are probably less sure, since they move with the share of exact exchange. The large cell moved about 95% of r²SCAN's levels and bindings by 0.09 eV or less, though it tends to move a layered host's further. Searching 61 defects again, with three times the random moves, found a lower state in HSE06 for 5 of them, by 0.2 to 0.5 eV, and at 7 of 183 stable charges.", "definitions": "The two parts are nearest neighbours of their kinds of site, and an interstitial lies beside its partner or on an atom beside it. A binding energy is the separate parts' energy less the pair's, so it's positive where they attract. At a fixed charge the parts share it in the cheapest way that their counted states allow, which may leave a hole (h⁺) or an electron (e⁻) to the crystal. At a given Fermi level each has its own stable charge, and electrons come and go at that level. A neutral defect is the lowest of its neutral state and its charged ones with their carriers given to the crystal, at the band's edge or self-trapped. Each charge has the lowest sites, shape and spin that were found for it, so a level may join states on unlike sites. Levels are thermodynamic. Stable charges, structures and unlabelled values are HSE06's. A level at or just beyond an edge is of a localised state, and may lie inside the real gap, above all where HSE06's is too narrow. Another functional's values are for the same charges, from its own valence band, and may lie outside its own gap. They're left out where no such state was obtained in it, or its lowest isn't counted. A state isn't counted if a carrier has over 30% of its weight spread on the far half of the atoms, so shallow, hydrogen-like levels are missing, and such a donor or acceptor shows as charged across the gap. Nor is one in which the host breaks down at an extreme charge, by joining its anions with more holes than the parts bring or by further atoms leaving their sites, though most that have a milder charge's shape do count, as do most pairs with v_O at +2. Such states weren't searched in full. A state's energy is its cell's less the perfect cell's, with its electrons exchanged at the valence band's top and no reservoir for its atoms. Its nearest atoms are in Å from its middle. An atom's moment is the spin in its share of the cell, which can be a neighbour's dangling bond's. A small v is a vacancy.", "notes_with_values_in_HSE06_unless_they_name_another_method": ["Some of these results are doubtful; see the notes after them."], "band_gap_eV": {"HSE06": 5.69, "PBE0": 6.45, "r2SCAN": 4.59}, "binding_energies": {"at_fixed_charge": [{"reaction": "Mg_Hf(0) + Ti_Hf(0) → Mg_Hf–Ti_Hf(0)", "binding_eV": {"HSE06": 0.38, "PBE0": 0.38, "r2SCAN": 0.35, "r2SCAN_in_the_large_cell": 0.35}}, {"reaction": "Mg_Hf(-2) + Ti_Hf(0) → Mg_Hf–Ti_Hf(-2)", "binding_eV": {"HSE06": 0.26, "PBE0": 0.26, "r2SCAN": 0.23, "r2SCAN_in_the_large_cell": 0.22}}, {"reaction": "Mg_Hf(-2) + Ti_Hf(-1) → Mg_Hf–Ti_Hf(-3)", "binding_eV": {"HSE06": -0.36, "PBE0": -0.36, "r2SCAN": -0.35, "r2SCAN_in_the_large_cell": -0.37}}, {"reaction": "Mg_Hf(-2) + Ti_Hf(-2) → Mg_Hf–Ti_Hf(-4)", "binding_eV": {"HSE06": -0.69, "PBE0": -0.69, "r2SCAN": -0.68, "r2SCAN_in_the_large_cell": -0.69}}], "by_fermi_level_in_HSE06": [{"fermi_level": "the host's own trapped hole's", "reaction": "Mg_Hf(+2) + Ti_Hf(+1) + 3 e⁻ → Mg_Hf–Ti_Hf(0)", "binding_eV": {"HSE06": -0.37}}, {"fermi_level": "mid-gap", "reaction": "Mg_Hf(-2) + Ti_Hf(0) → Mg_Hf–Ti_Hf(-2)", "binding_eV": {"HSE06": 0.26}}, {"fermi_level": "the conduction band's bottom", "reaction": "Mg_Hf(-2) + Ti_Hf(-2) → Mg_Hf–Ti_Hf(-4)", "binding_eV": {"HSE06": -0.69}}], "between_neutral_defects_in_HSE06": {"binding_eV": {"HSE06": 0.38}, "with_their_carriers_in_the_crystal": []}, "further_apart_in_r2SCAN": {"charge": -2, "about": "Some pairings beyond nearest neighbours, on the nearest pair's kinds of site, each relaxed once at its spin, with no search. A negative energy means that it's bound more strongly.", "pairings": [{"sites_apart_Å": 4.54, "energy_above_the_nearest_pair_eV": {"r2SCAN": 0.21}}]}}, "stable_charges_in_HSE06": [0, -2, -3, -4], "charge_transition_levels": [{"transition": "(0/-2)", "above_valence_band_eV": {"HSE06": 1.38, "PBE0": 1.76, "r2SCAN": 0.54, "r2SCAN_in_the_large_cell": 0.55}, "below_conduction_band_in_HSE06_eV": 4.31}, {"transition": "(-2/-3)", "above_valence_band_eV": {"HSE06": 4.36, "PBE0": 4.74, "r2SCAN": 3.92, "r2SCAN_in_the_large_cell": 3.93}, "below_conduction_band_in_HSE06_eV": 1.33}, {"transition": "(-3/-4)", "above_valence_band_eV": {"HSE06": 5.64, "PBE0": 6.04, "r2SCAN": 4.77, "r2SCAN_in_the_large_cell": 4.77}, "below_conduction_band_in_HSE06_eV": 0.04}], "levels_of_metastable_charges_between": [{"transition": "(0/-1)", "above_valence_band_eV": {"HSE06": 1.75, "r2SCAN": 0.72}, "below_conduction_band_in_HSE06_eV": 3.94}, {"transition": "(-1/-2)", "above_valence_band_eV": {"HSE06": 1.01, "r2SCAN": 0.35}, "below_conduction_band_in_HSE06_eV": 4.68}], "parts_alone": {"Mg_Hf": {"stable_charges_in_HSE06": [2, 1, 0, -2], "charge_transition_levels": [{"transition": "(+2/+1)", "above_valence_band_eV": {"HSE06": 0.16, "PBE0": 0.54}, "below_conduction_band_in_HSE06_eV": 5.53}, {"transition": "(+1/0)", "above_valence_band_eV": {"HSE06": 0.61, "PBE0": 0.99}, "below_conduction_band_in_HSE06_eV": 5.08}, {"transition": "(0/-2)", "above_valence_band_eV": {"HSE06": 1.32, "PBE0": 1.7, "r2SCAN": 0.48, "r2SCAN_in_the_large_cell": 0.48}, "below_conduction_band_in_HSE06_eV": 4.37}], "levels_of_metastable_charges_between": [{"transition": "(0/-1)", "above_valence_band_eV": {"HSE06": 1.61, "PBE0": 1.99, "r2SCAN": 0.58, "r2SCAN_in_the_large_cell": 0.6}, "below_conduction_band_in_HSE06_eV": 4.08}, {"transition": "(-1/-2)", "above_valence_band_eV": {"HSE06": 1.03, "PBE0": 1.42, "r2SCAN": 0.37, "r2SCAN_in_the_large_cell": 0.36}, "below_conduction_band_in_HSE06_eV": 4.66}]}, "Ti_Hf": {"stable_charges_in_HSE06": [1, 0, -1, -2], "charge_transition_levels": [{"transition": "(+1/0)", "above_valence_band_eV": {"HSE06": 0.31, "PBE0": 0.69}, "below_conduction_band_in_HSE06_eV": 5.38}, {"transition": "(0/-1)", "above_valence_band_eV": {"HSE06": 3.74, "PBE0": 4.12, "r2SCAN": 3.33, "r2SCAN_in_the_large_cell": 3.33}, "below_conduction_band_in_HSE06_eV": 1.95}, {"transition": "(-1/-2)", "above_valence_band_eV": {"HSE06": 5.31, "PBE0": 5.71, "r2SCAN": 4.45, "r2SCAN_in_the_large_cell": 4.45}, "below_conduction_band_in_HSE06_eV": 0.38}]}}, "states": [{"method": "HSE06", "charge": 0, "stable_for_fermi_levels_eV": [0.0, 1.38], "net_spin_μB": 0, "structure": "One Mg lies on a 7-fold site of Hf, with 7 O at 2.03 to 2.42 Å. One Ti lies on a 7-fold site of Hf, with 6 O at 1.91 to 2.31 Å. Those two atoms are 3.70 Å apart. Of the host's other atoms, these have drawn together: O–O from 2.79 to 1.45 Å.", "energy_eV": {"HSE06": 27029.107}, "of_which_Kumagai_Oba_correction_eV": 0, "nearest_atoms": ["Mg -0.20 -1.20 1.39", "Ti 0.20 1.20 -1.39", "O 1.78 2.09 -0.80", "O -1.07 0.21 -0.36", "O 1.36 -0.24 -1.88", "O -0.38 2.59 -2.61", "O -0.87 -2.45 -0.06", "O 1.58 -2.12 1.73", "O 0.91 0.50 1.63", "O -1.28 -2.56 2.61", "O -0.86 0.15 -2.91", "O 0.86 0.02 3.00", "O -1.72 0.15 2.42", "O -0.80 2.77 -0.03"], "next_state_found": {"method": "HSE06", "higher_by_eV": {"HSE06": 0.25}, "net_spin_μB": 0, "structure": "One Mg lies on a 7-fold site of Hf, with 7 O at 2.04 to 2.33 Å. One Ti lies on a 7-fold site of Hf, with 7 O at 1.87 to 2.32 Å. Those two atoms are 3.28 Å apart. Of the host's other atoms, these have drawn together: O–O from 2.79 to 1.45 Å. Of the host's other atoms, these have drawn apart: Hf–O from 2.14 to 3.16 Å."}}, {"method": "HSE06", "charge": -1, "stable_for_fermi_levels_eV": null, "net_spin_μB": 1, "structure": "One Mg lies on a 7-fold site of Hf, with 7 O at 2.09 to 2.55 Å. One Ti lies on a 7-fold site of Hf, with 7 O at 1.77 to 2.40 Å. Those two atoms are 3.67 Å apart. Its largest moments, in μB, are 0.85 on O.", "energy_eV": {"HSE06": 27030.856}, "of_which_Kumagai_Oba_correction_eV": 0.414}, {"method": "HSE06", "charge": -2, "stable_for_fermi_levels_eV": [1.38, 4.36], "net_spin_μB": 0, "structure": "One Mg lies on a 7-fold site of Hf, with 7 O at 2.07 to 2.49 Å. One Ti lies on a 7-fold site of Hf, with 7 O at 1.77 to 2.39 Å. Those two atoms are 3.70 Å apart.", "energy_eV": {"HSE06": 27031.862}, "of_which_Kumagai_Oba_correction_eV": 1.01, "nearest_atoms": ["Mg -1.36 1.23 0.25", "Ti 1.36 -1.23 -0.25", "O 0.39 0.07 0.46", "O -0.18 -2.36 -0.51", "O 0.75 -0.66 -2.08", "O -0.26 2.79 -0.55", "O -0.64 1.94 2.10", "O 2.98 -0.22 -1.17", "O 2.09 -2.69 1.12", "O -2.09 -0.18 -1.24", "O -2.55 -0.30 1.42", "O -3.04 2.43 1.21", "O 2.66 -0.21 1.43", "O 2.58 -2.88 -1.46", "O -2.65 2.42 -1.53"], "next_state_found": {"method": "HSE06", "higher_by_eV": {"HSE06": 0.02}, "net_spin_μB": 0, "structure": "One Mg lies on a 7-fold site of Hf, with 7 O at 2.04 to 2.42 Å. One Ti lies on a 7-fold site of Hf, with 7 O at 1.78 to 2.53 Å. Those two atoms are 3.04 Å apart."}}, {"method": "HSE06", "charge": -3, "stable_for_fermi_levels_eV": [4.36, 5.64], "net_spin_μB": 1, "structure": "One Mg lies on a 7-fold site of Hf, with 7 O at 2.02 to 2.54 Å. One Ti lies on a 7-fold site of Hf, with 7 O at 1.91 to 2.40 Å. Those two atoms are 3.71 Å apart. Its largest moments, in μB, are 0.89 on Ti.", "energy_eV": {"HSE06": 27036.218}, "of_which_Kumagai_Oba_correction_eV": 1.792, "nearest_atoms": ["Mg -1.36 1.23 0.26", "Ti 1.36 -1.23 -0.26", "O 0.35 0.19 0.51", "O -0.28 -2.39 -0.53", "O -0.32 2.85 -0.52", "O 0.69 -0.63 -2.13", "O -0.71 1.98 2.14", "O -2.15 -0.15 -1.23", "O 3.01 -0.15 -1.22", "O 2.06 -2.74 1.21", "O -2.60 -0.28 1.43", "O 2.52 -2.85 -1.44", "O -3.10 2.46 1.23", "O 2.65 -0.18 1.46", "O -2.71 2.45 -1.52"], "next_state_found": {"method": "HSE06", "higher_by_eV": {"HSE06": 0.07}, "net_spin_μB": 1, "structure": "One Mg lies on a 7-fold site of Hf, with 7 O at 2.00 to 2.58 Å. One Ti lies on a 7-fold site of Hf, with 7 O at 1.96 to 2.39 Å. Those two atoms are 3.04 Å apart. Its largest moments, in μB, are 0.89 on Ti."}}, {"method": "HSE06", "charge": -4, "stable_for_fermi_levels_eV": [5.64, 5.69], "net_spin_μB": 2, "structure": "One Ti lies on a 7-fold site of Hf, with 7 O at 2.13 to 2.35 Å. One Mg lies on a 7-fold site of Hf, with 7 O at 2.01 to 2.56 Å. Those two atoms are 3.95 Å apart. Its largest moments, in μB, are 1.62 on Ti.", "energy_eV": {"HSE06": 27041.861}, "of_which_Kumagai_Oba_correction_eV": 2.761, "nearest_atoms": ["Ti -0.15 1.47 1.31", "Mg 0.15 -1.47 -1.31", "O -1.54 -0.42 -1.58", "O -0.93 -3.05 -0.52", "O 0.96 -0.17 0.14", "O -1.98 0.40 1.07", "O -0.54 -2.20 -3.21", "O -1.40 3.05 2.10", "O -0.96 2.19 -0.57", "O 0.46 -0.05 2.84", "O 1.48 2.64 0.29", "O 1.83 -2.67 -2.26", "O 1.34 0.07 -2.50", "O 1.00 2.57 3.03", "O 1.47 -2.71 0.50"], "next_state_found": {"method": "HSE06", "higher_by_eV": {"HSE06": 0.07}, "net_spin_μB": 2, "structure": "One Mg lies on a 7-fold site of Hf, with 7 O at 2.02 to 2.50 Å. One Ti lies on a 7-fold site of Hf, with 7 O at 2.14 to 2.34 Å. Those two atoms are 3.93 Å apart. Its largest moments, in μB, are 1.61 on Ti."}}, {"method": "HSE06", "charge": -6, "stable_for_fermi_levels_eV": null, "net_spin_μB": 0, "structure": "One Ti lies 0.53 Å from a 7-fold site of Hf, with 7 O at 1.99 to 2.66 Å and 1 Hf at 2.72 Å. One Mg lies on a 7-fold site of Hf, with 7 O at 2.02 to 2.51 Å. Those two atoms are 4.38 Å apart.", "energy_eV": {"HSE06": 27055.802}, "of_which_Kumagai_Oba_correction_eV": 5.026}], "search": {"charges_tried": [-6, -5, -4, -3, -2, -1, 0, 1], "r2SCAN_relaxations_in_the_small_cell": 408, "r2SCAN_relaxations_in_the_main_cell": 41, "HSE06_relaxations": 37}, "host_crystal": {"lattice": "relaxed in r²SCAN", "primitive_cell_Å": ["5.1140 0.0000 -0.0063", "0.0000 5.1815 0.0000", "-0.8642 0.0000 5.2243"], "atoms_Å": ["Hf 0.8923 0.2168 1.5230", "Hf 3.3574 4.9648 3.6950", "Hf 3.7896 2.8075 1.0828", "Hf 0.4602 2.3740 4.1351", "O -0.1845 3.8465 2.7241", "O 4.4343 1.3350 2.4938", "O 4.0022 1.2557 5.1060", "O 0.2476 3.9258 0.1120", "O 1.6318 0.8613 3.4243", "O 2.6180 4.3202 1.7937", "O 2.1859 3.4521 4.4058", "O 2.0639 1.7294 0.8121"], "static_permittivity_in_r2SCAN_xx_yy_zz": [19.8, 18.3, 15.0], "supercells": {"small": {"atoms": 96, "nearest_image_Å": 10.6}, "main": {"atoms": 144, "nearest_image_Å": 12.4, "matrix": [[-1, 2, -1], [1, 2, 1], [2, -1, -1]], "k_point": [0.23, -0.23, -0.208]}, "large": {"atoms": 288, "nearest_image_Å": 15.9}}}, "notes_on_the_results": {"notes_with_values_in_HSE06_unless_they_name_another_method": ["Mg_Hf–Ti_Hf(-4) has a charge correction of 2.8 eV, so its energy is less sure.", "Mg_Hf–Ti_Hf(+1) has a state in which atoms of the host have joined or left their sites to take the further holes, which isn't counted. It would lie under the less positive charges for a Fermi level below 0.78 eV.", "Mg_Hf(+2) has more bonds between the host's anions than at -2, so its further holes may be held by the rearranged host as much as by the defect.", "Mg_Hf(+1) has more bonds between the host's anions than at -2, so its further holes may be held by the rearranged host as much as by the defect.", "Mg_Hf(+1) has a state in which atoms of the host have joined or left their sites to take the further holes, which isn't counted. It would lie under the less positive charges for a Fermi level below 0.79 eV. The state that is given lies 0.19 eV above it.", "Mg_Hf(+2) has a state in which atoms of the host have joined or left their sites to take the further holes, which isn't counted. It would lie under the less positive charges for a Fermi level below 0.81 eV. The state that is given lies 0.86 eV above it.", "In HSE06 the host traps a hole by itself, 0.10 eV from the band's edge, so a further one that a defect holds no more than 0.05 eV deeper isn't counted."]}, "run_times": ["search of many r²SCAN relaxations, four at a time, in the small cell, 11 runs (96 atoms): 982 to 4,668 s each on 16 vCPUs (AMD EPYC).", "r²SCAN relaxation, in the main cell, 43 runs: 79 to 616 s each on 8 vCPUs (AMD EPYC, Intel Xeon).", "HSE06 band edges, in the primitive cell (12 atoms): 17 s on 32 vCPUs (AMD EPYC).", "r²SCAN band edges, in the primitive cell, 2 runs (12 atoms): 8 to 42 s each on 32 vCPUs (AMD EPYC).", "HSE06 relaxation, in the main cell, 38 runs: 7 to 37 s each on one H100.", "r²SCAN relaxation, in the large cell: 94 s on 32 vCPUs (AMD EPYC).", "r²SCAN relaxation, in the large cell, 4 runs: 7 to 14 s each on one H100.", "PBE0 relaxation, in the main cell, 5 runs: 6 to 17 s each on one H100.", "PBE0 band edges, in the primitive cell (12 atoms): 15 s on 32 vCPUs (AMD EPYC)."]}